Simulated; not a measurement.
{"formula": "Y4CTe2S", "space_group": "P2/m", "property": "Bader charges", "method": {"name": "r²SCAN, with Bader's analysis of the density", "program": "our DFT code", "known_error": "In our tests on over 100 crystals, our DFT code's and VASP's mean charges of an element differed by 0.01 e in the median, and by about 0.3 e at most, in perchlorates, where our DFT code's match a calculation with all the electrons."}, "notes": ["Sites are numbered by element in the order of the structure's list, and are given only where an element's atoms differ by 0.05 e or more.", "A Bader charge is not an oxidation state: in a salt it's usually smaller, and in an alloy it also counts how the atoms share the space.", "Our own script averages the atoms' charges, and gives any maximum of the density on a bond between two like atoms of a non-metal or metalloid to those atoms.", "Electrons between the atoms, as in an electride, count as an atom's unless the density has a maximum there.", "The values leave out spin–orbit coupling."], "structure": {"cell": {"a": 6.931, "b": 3.955, "c": 7.316, "beta": 108.14}, "sites": [["Y", "2m", 0.2401, 0, 0.802], ["Y", "2n", 0.2089, 0.5, 0.194], ["C", "1a", 0, 0, 0], ["Te", "1f", 0, 0.5, 0.5], ["Te", "1g", 0.5, 0, 0.5], ["S", "1e", 0.5, 0.5, 0]], "relaxed_in": "r²SCAN", "starting_structure": "a calculated one from the Alexandria database"}, "values": {"mean_charges_e": {"Y": 1.73, "C": -2.43, "Te": -1.4, "S": -1.69}, "charges_of_unlike_sites_e": {"Te1": -1.43, "Te2": -1.37}, "mean_basin_volumes_Å3": {"Y": 15.9, "C": 23.2, "Te": 38.1, "S": 27.7}}, "ground_state": {"method": "r²SCAN", "program": "our DFT code", "energy_above_hull_meV_per_atom": 15, "magnetic_order": "none"}, "run_times": {"this_property": ["Our DFT code, r²SCAN single point with Bader charges (8 atoms, 480 k-points): 10 s on 16 vCPUs (AMD EPYC)."]}}